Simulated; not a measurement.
{"formula": "YbU(BO3)2", "space_group": "R-3", "property": "optical response and colour of a metal", "method": {"name": "r²SCAN+U (U = 1 eV on uranium)", "program": "dft", "known_error": "In our tests on 21 metals, its reflectance near 633 nm missed the measured one by 4 percentage points in the median, but by 19 to 28 in copper, TiN and AuAl₂, and in an earlier test by 38 in VN."}, "notes": ["The spectrum is that of independent particles, without local fields or spin–orbit coupling. The free electrons' damping isn't calculated, but taken as 0.1 eV. The transitions between bands are smeared by 0.1 eV, and their lifetimes, which would smooth peaks and dips, are left out.", "A reflectance is a flat surface's at normal incidence, and the colour is that of its mirror reflection in daylight. They and ε are means over polarisations. The film is free-standing and has that mean ε, and the sunlight is AM1.5G. The sphere is far smaller than the wavelength, and a value for a range is a mean over photon energy.", "The lowest plasmon is taken as the first energy at which ε₁ rises through zero with an ε₂ under 2, or under 5 if that zero is sharp. The strongest peak of energy loss can lie far higher.", "The remaining notes are on the crystal's structure and ground state.", "r²SCAN binds trivalent Yb too weakly, by about 0.6 eV for each Yb atom beyond its usual error, and divalent YbCl₂ by 0.4, in our tests against measurement. It also puts Yb's filled 4f levels too high, which narrows the gap of a compound of divalent Yb or closes it.", "The ground state's moments on uranium are the spins alone, without the orbital moments that spin–orbit coupling brings. The real moments on uranium, and their order, may be quite different, or they may vanish.", "r²SCAN+U can choose the wrong magnetic order, or give one to a crystal that really has none."], "caution": "The crystal's structure or ground state is in some doubt; see the notes after the results.", "structure": {"cell": {"a": 5.042, "c": 17.065}, "sites": [["Yb", "3a", 0, 0, 0], ["U", "3b", 0, 0, 0.5], ["B", "6c", 0, 0, 0.2513], ["O", "18f", -0.0077, 0.2694, 0.2505]], "relaxed_in": "r²SCAN+U (U = 1 eV on uranium)", "starting_structure": "a calculated one from the Alexandria database"}, "values": {"unscreened_plasma_energy_of_free_electrons_eV": 0.46, "polarisation_of_plasmon_and_onset": "along c", "lowest_plasmon_eV": 0.33, "interband_onset_eV": 3.86, "width_of_clear_window_above_plasmon_eV": 3.54, "reflectance_percent": {"450 nm": 11, "550 nm": 11, "633 nm": 10, "650 nm": 10}, "permittivity_at_633_nm": {"ε1": 3.7, "ε2": 0.04}, "interband_ε2": {"0.5 eV": 0.11, "0.75 eV": 0.19, "1 eV": 0.1, "1.25 eV": 0.03, "1.5 eV": 0.0, "2 eV": 0.04, "3 eV": 0.3, "5 eV": 0.52}, "colour_CIELAB": {"L*": 39, "a*": 0, "b*": -2, "C*": 2}, "sunlight_absorbed_by_an_opaque_piece_percent": 90, "daylight_through_a_10_nm_film_percent": 97, "width_of_hyperbolic_range_eV": null, "absorption_of_a_small_sphere_in_water_um2_per_um3": {"400 to 700 nm": 0.7, "700 to 1350 nm": 0.12}, "mean_interband_ε2_from_800_to_2500_nm": 0.12}, "ground_state": {"method": "r²SCAN+U", "program": "dft", "energy_above_hull_meV_per_atom": 2, "magnetic_order": "ferrimagnetic", "kind_of_order_is_decided_in_this_method": false}, "notes_on_the_results": {"notes": ["The free electrons' plasma energy is 0.46 eV (0.4 across c and 0.5 along c). The plasmon is given for light polarised along c, where the crystal conducts best. With the transitions between bands, the lowest plasmon lies at 0.33 eV, where that polarisation's ε₁ rises through zero and ε₂, with the free electrons' part, is 0.73. By axis, the lowest plasmons are: 0.26 eV across c and 0.33 eV along c.", "Up to 8 eV, the mean ε₂ of the transitions between bands has local peaks of 0.41 at 0.6 eV and 1.1 at 4.0 eV. For light polarised along c, the ε₂ of the transitions between bands first reaches 1 at 3.86 eV. It stays under 1 from the plasmon up to 3.86 eV, which is a clear window of 3.54 eV.", "Between 0.5 and 5 eV, a small sphere of it in water absorbs with its most prominent peak at 4.36 eV, where its cross-section for each volume is 9.0 μm² per μm³ and ε is 3.9 + 1.4i for the polarisation that absorbs most. The sphere's plasmon needs ε₁ near −3.5 and a small ε₂.", "From 0.3 eV, the lowest energy that is looked at, to 0.36 eV, ε₁ is negative for one polarisation and positive for another. But to count as hyperbolic it has to be larger in size than ε₂ in both, and no such range is 0.05 eV wide. Within that stretch it comes nearest at 0.30 eV, where ε is 1.1 + 0.67i across c and −0.76 + 0.97i along c.", "These are the figures of the magnetic order that is given, and can change much with that order. The plasma energy and colour can be far off if the moments are false. Correlation, which makes the electrons of a narrow f band heavier, is left out, so the real plasma energies are probably lower. Its magnetic order, with its orbitals, has less symmetry than the structure, and so adds to any difference between polarisations. Domains, or warmth, would average that part out. r²SCAN+U misplaces the f levels of Yb and uranium, so the transitions from or to them are unreliable.", "The order of its spins splits polarisations that the structure makes alike, so its contrast between polarisations and any hyperbolic range may owe something to that order, and aren't given as values.", "The remaining notes are on the crystal's structure and ground state.", "The magnetic order is undecided, since the lowest states are too close to rank with confidence.", "A distortion to a lower symmetry strains the crystal by up to 0.3% and shifts atoms by up to 0.02 Å, which is averaged out in the structure that is given.", "The crystal comes out as a metal with its U, which suits insulators: a U favours moments, and an order of charges or orbitals that would open a gap can be missed.", "A further run with spin–orbit coupling ended with markedly other moments than the ground state's, which may or may not be the coupling's doing."]}, "run_times": {"this_property": ["r²SCAN+U single point with independent-particle optics, with its SCF unconverged (10 atoms, 770 k-points, 58 empty bands, spin-polarised): 8.3 min on 16 vCPUs (Intel Xeon).", "r²SCAN+U single point with independent-particle optics (10 atoms, 770 k-points, 58 empty bands, k·p interpolation between the k-points, spin-polarised): 69 min on 16 vCPUs (Intel Xeon).", "Together these used 21 vCPU-hours."]}}